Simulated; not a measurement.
{"formula": "LaFeZn11", "space_group": "C2/m", "property": "electric field gradients and quadrupole couplings", "method": {"name": "r²SCAN", "program": "dft", "known_error": "In our tests on 74 crystals, none a known magnet or with a U, 83 quadrupole couplings lay typically 10% from the measured ones, but small ones can be far off, and in four salts with nearly degenerate d orbitals Fe's Mössbauer splittings were mostly 1.6 to 3 times too large."}, "notes": ["The gradients are for atoms at rest. Vzz is the tensor's principal value of largest size. A coupling is the size of eQVzz/h, for the isotope's tabulated quadrupole moment Q (Stone, IAEA, INDC(NDS)-0833, 2021). A site's number counts its element's sites in the structure's order.", "At Fe, Zn1, Zn2, Zn3 and Zn4, a coarser mesh of k-points may change the gradient by up to a quarter, or by 0.04 × 10²¹ V/m² where it is small.", "The gradients are those of the magnetic state, whose order, uneven filling of the orbitals or slight distortion can give a site a gradient or an asymmetry that the structure's symmetry forbids. Where it makes a site's atoms differ, the largest is given. An NQR line leaves out the hyperfine field of that order, which would split it.", "The remaining notes are on the crystal's structure and ground state.", "r²SCAN puts the magnetic metals Cr, Fe and Co too low in energy beside many of their compounds, so one that has been made can seem unstable, most of all where that element is among its competing phases.", "r²SCAN can give a metal moments that are too large, or that the real one lacks, and can choose the wrong order."], "values": {"sites": {"La": {"Vzz_1e21_V_per_m2": 7.51, "asymmetry": 0.72, "Vzz_axis": "at 82° to its shortest bond (to Zn)", "isotope": "139La", "quadrupole_coupling_size_MHz": 37.4, "highest_NQR_line_MHz": 7.58}, "Fe": {"Vzz_1e21_V_per_m2": -3.48, "asymmetry": 0.39}, "Zn1": {"Vzz_1e21_V_per_m2": -5.15, "asymmetry": 0.56, "isotope": "67Zn", "quadrupole_coupling_size_MHz": 15.2, "highest_NQR_line_MHz": 4.32}, "Zn2": {"Vzz_1e21_V_per_m2": 1.6, "asymmetry": 0.7, "isotope": "67Zn", "quadrupole_coupling_size_MHz": 4.71, "highest_NQR_line_MHz": 1.31}, "Zn3": {"Vzz_1e21_V_per_m2": -2.63, "asymmetry": 0.71, "isotope": "67Zn", "quadrupole_coupling_size_MHz": 7.77, "highest_NQR_line_MHz": 2.15}, "Zn4": {"Vzz_1e21_V_per_m2": 3.26, "asymmetry": 0.79, "isotope": "67Zn", "quadrupole_coupling_size_MHz": 9.61, "highest_NQR_line_MHz": 2.63}}}, "structure": {"cell": {"a": 5.032, "b": 12.685, "c": 6.808, "beta": 111.11}, "sites": [["La", "2a", 0, 0, 0], ["Fe", "2d", 0, 0.5, 0.5], ["Zn", "2c", 0, 0, 0.5], ["Zn", "4e", 0.25, 0.25, 0], ["Zn", "8j", 0.1093, 0.3868, 0.2305], ["Zn", "8j", 0.1909, 0.1763, 0.3589]], "relaxed_in": "r²SCAN", "starting_structure": "a calculated one from the Alexandria database"}, "ground_state": {"method": "r²SCAN", "program": "dft", "energy_above_hull_meV_per_atom": 74, "magnetic_order": "antiferromagnetic"}, "run_times": {"this_property": ["r²SCAN single point with electric field gradients, 2 runs (26 atoms, spin-polarised): 86 s (144 k-points) and 99 s (240 k-points) on 16 vCPUs (AMD EPYC)."]}}